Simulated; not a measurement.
{"formula": "Na4HgBr4", "space_group": "I4/m", "property": "Bader charges", "method": {"name": "r²SCAN+rVV10, with Bader's analysis of the density", "program": "our DFT code", "known_error": "In our tests on over 100 crystals, our DFT code's and VASP's mean charges of an element differed by 0.01 e in the median, and by about 0.3 e at most, in perchlorates, where our DFT code's match a calculation with all the electrons."}, "notes": ["A Bader charge is not an oxidation state: in a salt it's usually smaller, and in an alloy it also counts how the atoms share the space.", "Our own script averages the atoms' charges, and gives any maximum of the density on a bond between two like atoms of a non-metal or metalloid to those atoms.", "The values leave out spin–orbit coupling.", "The remaining notes are on the crystal's structure and ground state.", "The gap in r²SCAN+rVV10 is typically 20 to 30% too narrow, by our tests.", "With spin–orbit coupling a gap in r²SCAN+rVV10 is usually too narrow, so it needn't be nearer the real one than the gap without."], "structure": {"cell": {"a": 9.654, "c": 5.798}, "sites": [["Na", "8h", 0.1228, 0.3343, 0], ["Hg", "2a", 0, 0, 0], ["Br", "8h", 0.1781, 0.6252, 0]], "relaxed_in": "r²SCAN+rVV10", "starting_structure": "a calculated one from the Alexandria database"}, "values": {"mean_charges_e": {"Na": 0.87, "Hg": -0.03, "Br": -0.86}, "mean_basin_volumes_Å3": {"Na": 9.6, "Hg": 49.1, "Br": 44.3}}, "ground_state": {"method": "r²SCAN+rVV10", "program": "our DFT code", "energy_above_hull_meV_per_atom": 109, "magnetic_order": "none"}, "run_times": {"this_property": ["Our DFT code, r²SCAN+rVV10 single point with Bader charges (9 atoms, 160 k-points): 25 s on 4 vCPUs (Intel Xeon)."]}}